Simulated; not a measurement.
{"formula": "Mg8Cu2Ag", "space_group": "C2/m", "property": "optical response and colour of a metal", "method": {"name": "r²SCAN", "program": "dft", "known_error": "In our tests on 21 metals, its reflectance near 633 nm missed the measured one by 4 percentage points in the median, but by 19 to 28 in copper, TiN and AuAl₂, and in an earlier test by 38 in VN."}, "notes": ["The spectrum is that of independent particles, without local fields or spin–orbit coupling. The free electrons' damping isn't calculated, but taken as 0.1 eV. The transitions between bands are smeared by 0.1 eV, and their lifetimes, which would smooth peaks and dips, are left out.", "A reflectance is a flat surface's at normal incidence, and the colour is that of its mirror reflection in daylight. They and ε are means over polarisations. The film is free-standing and has that mean ε, and the sunlight is AM1.5G. The sphere is far smaller than the wavelength, and a value for a range is a mean over photon energy.", "The lowest plasmon is taken as the first energy at which ε₁ rises through zero with an ε₂ under 2, or under 5 if that zero is sharp. The strongest peak of energy loss can lie far higher. Over 8 eV ε₁ often grazes zero, so the plasmon can be many eV wide, and another zero could have counted. Its energy hasn't been tested against measurement."], "values": {"unscreened_plasma_energy_of_free_electrons_eV": 6.48, "least_unscreened_plasma_energy_over_polarisations_eV": 6.24, "polarisation_of_plasmon_and_onset": "none, as they are those of the mean ε", "lowest_plasmon_eV": 11.12, "interband_onset_eV": null, "reflectance_percent": {"450 nm": 84, "550 nm": 85, "633 nm": 81, "650 nm": 81}, "permittivity_at_633_nm": {"ε1": -29, "ε2": 22}, "interband_ε2": {"0.5 eV": 74, "0.75 eV": 41, "1 eV": 43, "1.25 eV": 52, "1.5 eV": 41, "2 eV": 20, "3 eV": 4.6, "5 eV": 1.5}, "plasmonic_quality_−ε1/ε2_at_633_nm": 1.3, "colour_CIELAB": {"L*": 93, "a*": -1, "b*": 0, "C*": 1}, "sunlight_absorbed_by_an_opaque_piece_percent": 19, "daylight_through_a_10_nm_film_percent": 18, "width_of_hyperbolic_range_eV": 0.0, "absorption_of_a_small_sphere_in_water_um2_per_um3": {"400 to 700 nm": 7.6, "700 to 1350 nm": 2.4}, "mean_interband_ε2_from_800_to_2500_nm": 47}, "structure": {"cell": {"a": 9.785, "b": 4.495, "c": 9.489, "beta": 98.32}, "sites": [["Mg", "4i", 0.1235, 0, 0.605], ["Mg", "4i", 0.1674, 0, 0.2985], ["Mg", "4i", 0.2722, 0, 0.906], ["Mg", "4i", 0.4534, 0, 0.194], ["Cu", "4i", 0.3917, 0, 0.5498], ["Ag", "2a", 0, 0, 0]], "relaxed_in": "r²SCAN", "starting_structure": "a calculated one from the Alexandria database"}, "ground_state": {"method": "r²SCAN", "program": "dft", "energy_above_hull_meV_per_atom": 64, "magnetic_order": "none"}, "notes_on_the_results": {"notes": ["The free electrons' plasma energy is 6.48 eV (6.8 along b, 6.4 nearly perpendicular to the ab plane and 6.2 at 4° from a). With the transitions between bands, the lowest plasmon lies at 11.12 eV, where the mean ε₁ rises through zero and ε₂, with the free electrons' part, is 0.46.", "Up to 8 eV, the mean ε₂ of the transitions between bands has a local peak of 52 at 1.2 eV. It is already over 1 at 0.3 eV, the lowest energy that is looked at, so no onset is given. A clear window, in which it stays under 1 just above the plasmon, is looked for only where the plasmon lies under 5 eV.", "At 633 nm, by axis, ε is −33 + 17i at 38° from a, −31 + 21i at 46° from c and −22 + 26i along b. Depending on the polarisation, the reflectance runs from 75 to 86%, a contrast of 11 points.", "The absorption of a small sphere of it in water has no strong, clear peak between 0.5 and 5 eV, but rises to 353 μm² per μm³ by 5 eV. The sphere's plasmon needs ε₁ near −3.5 and a small ε₂.", "The remaining notes are on the crystal's structure and ground state.", "The crystal's relaxation began in space group P-1 with 11 atoms in the primitive cell, and ended within 0.03 Å of the higher symmetry of space group C2/m."]}, "run_times": {"this_property": ["r²SCAN single point with independent-particle optics (11 atoms, 320 k-points, 160-point k-mesh for the optics, 131 bands, k·p interpolation between the k-points): 39 s on 16 vCPUs (AMD EPYC)."]}}